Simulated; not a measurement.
{"material": "P2₁/c La₂Si₂O₇(001) on P-6m2 WN(10-10)", "what": "A dielectric film's permittivity, and the inverse capacitance of its ideal interface, calculated in r²SCAN+rVV10", "check_against_measurements": "The interface capacitance from this method failed its check against measurements, so it is only an ideal, abrupt interface's and shouldn't be taken for a real device's. On six measured capacitors it did worse than guessing, being about 60 m²/F too low for two of amorphous Al₂O₃, for which sapphire stood in, and from 7 too low to 9 too high for the others. The permittivities were far better than guessing, but also missed the bars that were set beforehand: the static one through a few crystals with soft modes, and the electronic one narrowly.", "cell": {"method": "Both lattices are from r²SCAN+rVV10 in VASP, and the electrode is strained to fit the film. This is the pair's smallest fit, whose faces needn't be those that would grow. The learned potential PET-MAD, with D3's dispersion, relaxed 32 placings and chose the endings and how the two lie. r²SCAN+rVV10 in our DFT code then relaxed the stack to 0.01 eV/Å, within any symmetry that it nearly had, and with the electrode's last 3 Å held where that potential left it. The DFT runs have no spin. It wasn't searched for unstable modes, and nothing tests whether the two would react.", "film": {"bulk_lattice_lengths_A": [5.424, 8.746, 14.177], "atoms": 110, "thickness_between_outer_atoms_A": 33.1, "plane_at_the_interface_before_relaxing": "1 La and 2 O"}, "electrode": {"bulk_lattice_lengths_A": [2.845, 2.845, 2.888], "atoms": 48, "thickness_between_outer_atoms_A": 8.2, "plane_at_the_interface_before_relaxing": "6 N", "strain_in_the_plane": "+0.9% and −4.7%"}, "shortest_distance_across": "1.95 Å, from the electrode's W to the film's O"}, "definitions": "The permittivity is along the film's normal. For a film of thickness t, 1/C per area is t/(ε ε₀) plus this one interface's inverse capacitance, and a capacitor's other interface adds its own. t counts from where the film would begin if all its atoms had the density of its middle, and each Å by which that plane is moved into the film adds 11.29/ε m²/F. A negative value only means that the film acts thinner than t. The added oxide thickness is the same quantity in Å of SiO₂. The electrode's imperfect screening is included. A small part of that, the Fermi level's rise within its bands, was worked out from its levels outside the program. Here t counts from 1.75 Å above the electrode's highest atom. Our DFT code's own output counts t from the input's dielectric_boundary, midway between the two sides, and lacks that small part, so it prints another value.", "with_relaxed_ions": {"method": "r²SCAN+rVV10, on 5×3 k-points with 0.15 eV of Gaussian smearing. A charged sheet over the film draws in 3×10¹² electrons per cm², and the values come from a straight line through the potential's change in the film. The ions relax in its field, at 0 K, with the film free along its normal and in shear but clamped in its plane. Constant forces cancel those that the first relaxation left.", "program": "Our DFT code (PAW, 500 eV)", "known_error": "The permittivity was a median of 4% from measurements at room temperature, on 39 crystals, but four of the five measured above 30 came out 18 to 110% too high. The inverse capacitance failed its check, and in trials on about 40 stacks a thicker film, a tighter relaxation or an electrode's finer k-mesh moved it by up to 0.8 m²/F, but for one that then fell into another structure.", "errors_from_the_lines_bend_and_any_leak_alone": {"permittivity": 0.01, "inverse_capacitance_m2_per_F": 0.02}, "static_permittivity": 10.7, "inverse_interface_capacitance_m2_per_F": 2.8, "added_oxide_thickness_A": 1.0}, "with_frozen_ions": {"method": "r²SCAN+rVV10, on 5×3 k-points with 0.15 eV of Gaussian smearing. A charged sheet over the film draws in 3×10¹² electrons per cm², and the values come from a straight line through the potential's change in the film. The ions are frozen.", "program": "Our DFT code (PAW, 500 eV)", "known_error": "The permittivity was 5% too high on average, against 36 measured crystals. This inverse capacitance wasn't compared with measurements. A k-mesh twice as fine moved it by up to 0.3 m²/F on ten electrodes. VASP repeated it within 0.5 on five of the six stacks that had a value in both codes.", "errors_from_the_lines_bend_and_any_leak_alone": {"permittivity": 0.0009, "inverse_capacitance_m2_per_F": 0.02}, "electronic_permittivity": 3.27, "inverse_interface_capacitance_m2_per_F": 6.5, "added_oxide_thickness_A": 2.2}, "bulk_crystal": {"method": "The dielectric response of the film's bulk crystal in r²SCAN+rVV10, along the film's normal, at 0 K and in a fixed cell", "program": "our DFT code", "known_error": "Against measurements, the electronic value was 5% too high on average (41 crystals). The static one was a median of 5% off (43), but up to 60% too high where a mode is soft, and over three times too high in rutile.", "warnings": ["Some of these results are doubtful; see the notes after them."], "pressure_at_this_lattice_GPa": -0.1, "static_permittivity": 10.7, "electronic_permittivity": 3.27, "notes_on_the_results": {"warnings": ["The static dielectric tensor may be off by 0.1% because a polar mode is soft. Rerun with .accuracy('high') and without any SCF tolerance, then compare the two tensors."]}}, "structure": {"about": "As relaxed above. The first 110 atoms are the film's.", "cell_in_the_plane_A": [[5.424, 0.0], [0.0, 8.746]], "symbols": "O O La Si O O La O O O Si Si O O O La O O Si La O O O O La Si O O La O O O Si Si O O O La O O Si La O O O O La Si O O La O O O Si Si O O O La O O Si La O O O O La Si O O La O O O Si Si O O O La O O Si La O O O O La Si O O La O O O Si Si O O O La O O Si La O O W N W N W N W N W N W N W N W N W N W N W N W N W N W N W N W N W N W N W N W N W N W N W N W N", "positions_A": "0.74 4.13 48.07; 3.79 3.47 49.10; 2.04 2.46 48.14; 4.57 4.36 47.99; 4.15 5.90 47.87; 1.39 7.12 46.66; 4.45 7.64 46.58; 0.32 1.40 46.62; 4.04 3.59 46.57; 3.18 1.17 46.32; 4.46 2.14 45.94; 1.61 6.70 45.14; 3.00 7.39 44.60; 1.56 5.13 44.74; 0.36 7.48 44.38; 1.59 0.96 44.36; 4.74 2.12 44.36; 2.09 2.93 43.33; 1.71 4.49 43.24; 4.35 7.12 42.44; 2.94 5.13 42.38; 0.36 4.73 42.35; 2.89 0.41 42.17; 0.29 0.79 42.14; 4.29 2.77 42.04; 1.53 0.13 41.31; 1.20 7.30 41.26; 4.00 6.36 40.18; 1.62 5.35 40.15; 2.89 3.13 40.01; 1.65 0.73 39.81; 0.30 3.07 39.79; 1.65 2.28 39.33; 4.23 6.50 38.59; 0.16 5.71 38.13; 4.22 8.05 38.12; 2.98 5.65 37.93; 4.25 3.43 37.80; 1.89 2.40 37.75; 4.71 1.49 36.68; 4.36 8.67 36.62; 1.58 6.03 35.92; 0.17 8.02 35.80; 2.99 8.42 35.76; 0.11 4.04 35.61; 2.93 3.64 35.57; 1.52 1.67 35.45; 4.17 4.30 34.75; 3.82 5.87 34.70; 1.20 6.76 33.63; 4.28 7.80 33.58; 0.12 1.29 33.44; 4.30 3.69 33.25; 2.95 1.35 33.22; 4.31 2.14 32.77; 1.45 6.63 32.04; 2.80 7.42 31.58; 1.45 5.08 31.56; 0.21 7.48 31.37; 1.47 0.97 31.23; 4.55 2.02 31.18; 1.94 2.90 30.11; 1.58 4.47 30.06; 4.23 7.10 29.35; 2.81 5.13 29.24; 0.22 4.73 29.20; 2.76 0.35 29.04; 0.16 0.75 29.01; 4.17 2.74 28.89; 1.40 0.10 28.18; 1.04 7.28 28.12; 3.86 6.35 27.07; 1.50 5.34 27.01; 2.77 3.12 26.87; 1.53 0.72 26.68; 0.17 3.06 26.67; 1.52 2.27 26.21; 4.10 6.50 25.48; 0.03 5.71 25.01; 4.10 8.05 25.04; 2.86 5.66 24.80; 4.12 3.44 24.65; 1.76 2.41 24.62; 4.56 1.48 23.57; 4.22 8.65 23.53; 1.46 6.01 22.79; 0.03 7.99 22.71; 2.86 8.38 22.67; 5.40 4.04 22.43; 2.81 3.64 22.42; 1.39 1.65 22.35; 4.04 4.27 21.56; 3.67 5.83 21.47; 1.07 6.83 20.52; 4.14 7.83 20.50; 5.39 1.29 20.39; 4.16 3.63 20.06; 2.75 1.35 20.19; 4.12 2.05 19.64; 1.32 6.67 18.95; 2.63 7.53 18.47; 1.52 5.13 18.50; 0.08 7.47 18.23; 1.29 1.09 18.18; 4.33 1.63 18.11; 1.48 2.93 17.02; 0.99 4.43 17.10; 3.91 6.65 16.59; 1.79 5.40 15.99; 4.85 4.74 16.93; 0.32 5.35 6.00; 1.67 3.89 6.75; 4.38 5.35 8.40; 0.32 3.88 9.29; 0.28 5.34 10.99; 1.67 3.84 11.71; 4.39 5.33 13.33; 0.31 3.80 14.17; 0.32 2.43 6.00; 1.67 0.98 6.75; 4.38 2.43 8.40; 0.32 0.97 9.29; 0.34 2.42 10.94; 1.67 0.95 11.75; 4.39 2.41 13.48; 0.33 0.97 14.19; 0.32 8.26 6.00; 1.67 6.81 6.75; 4.38 8.26 8.40; 0.32 6.81 9.30; 0.33 8.26 10.94; 1.67 6.86 11.73; 4.39 8.31 13.44; 0.26 6.90 14.25; 3.03 5.35 6.00; 4.39 3.89 6.75; 1.67 5.35 8.40; 3.03 3.89 9.30; 3.07 5.34 10.99; 4.39 3.78 11.75; 1.67 5.32 14.04; 3.06 3.80 14.15; 3.03 2.43 6.00; 4.39 0.98 6.75; 1.67 2.43 8.40; 3.03 0.97 9.29; 3.01 2.41 10.94; 4.38 0.98 11.76; 1.68 2.44 13.38; 3.03 0.97 14.19; 3.03 8.26 6.00; 4.39 6.81 6.75; 1.67 8.26 8.40; 3.03 6.81 9.30; 3.02 8.26 10.94; 4.39 6.88 11.75; 1.66 8.25 13.41; 3.06 6.92 14.20"}, "run_times": ["structure search with the learned potential PET-MAD and D3 (158 atoms): 505 s on 16 vCPUs (AMD EPYC).", "r²SCAN+rVV10 relaxation of the stack in our DFT code (158 atoms): 749 s on 32 vCPUs (AMD EPYC).", "r²SCAN+rVV10 gating of the stack with frozen ions in our DFT code (158 atoms): 604 s on 32 vCPUs (AMD EPYC).", "r²SCAN+rVV10 gating of the stack with relaxed ions in our DFT code (158 atoms): 5,614 s on 60 vCPUs (Intel Xeon).", "r²SCAN+rVV10 dielectric response of the bulk crystal in our DFT code (44 atoms): 197 s on 32 vCPUs (AMD EPYC)."]}